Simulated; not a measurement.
{"formula": "Li2PbRh2O6", "space_group": "C2/m", "property": "electric field gradients and quadrupole couplings", "method": {"name": "r²SCAN", "program": "dft", "known_error": "In our tests on 74 crystals, 83 quadrupole couplings of various elements lay typically 10% from the measured ones, and within 25% four times in five, though small ones can be far off."}, "notes": ["The gradients are for atoms at rest. Vzz is the tensor's principal value of largest size. A coupling is the size of eQVzz/h, for the isotope's tabulated quadrupole moment Q (Stone, IAEA, INDC(NDS)-0833, 2021). A site's number counts its element's sites in the structure's order.", "Spin–orbit coupling is left out, which can move the gradients at and beside Pb. In our tests it moved some heavy elements' by next to nothing, and Bi's in Bi₂Se₃ by over half.", "We haven't compared a gradient at Pb with measurement, so the known error doesn't cover it.", "The remaining notes are on the crystal's structure and ground state.", "In our tests on compounds of Rh, Ir, Pd, Pt or Au with oxygen or a halogen, the gap in r²SCAN was typically 30 to 50% narrower than HSE06's, which may itself be too wide."], "caution": "Some of these results are doubtful; see the notes after them.", "structure": {"cell": {"a": 5.402, "b": 9.632, "c": 5.039, "beta": 101.73}, "sites": [["Li", "4g", 0, 0.2424, 0], ["Pb", "2c", 0, 0, 0.5], ["Rh", "4h", 0, 0.336, 0.5], ["O", "4i", 0.3151, 0, 0.2925], ["O", "8j", 0.2154, 0.1823, 0.7177]], "relaxed_in": "r²SCAN", "starting_structure": "a calculated one from the Alexandria database"}, "values": {"sites": {"Li": {"Vzz_1e21_V_per_m2": -0.153, "asymmetry": 0.95, "Vzz_axis": "at 30° to its shortest bond (to O)", "isotope": "7Li", "quadrupole_coupling_size_MHz": 0.148, "highest_NQR_line_MHz": 0.084}, "Pb": {"Vzz_1e21_V_per_m2": 27.7, "asymmetry": 0.79}, "Rh": {"Vzz_1e21_V_per_m2": 3.44, "asymmetry": 0.42}, "O1": {"Vzz_1e21_V_per_m2": -5.32, "asymmetry": 0.23, "isotope": "17O", "quadrupole_coupling_size_MHz": 3.29, "highest_NQR_line_MHz": 0.978}, "O2": {"Vzz_1e21_V_per_m2": 4.01, "asymmetry": 0.98, "isotope": "17O", "quadrupole_coupling_size_MHz": 2.48, "highest_NQR_line_MHz": 0.659}}}, "ground_state": {"method": "r²SCAN", "program": "dft", "energy_above_hull_meV_per_atom": 77, "magnetic_order": "none"}, "notes_on_the_results": {"notes": ["Where the asymmetry is near 1, Vzz's sign and axis say little."]}, "run_times": {"this_property": ["r²SCAN single point with electric field gradients (11 atoms, 320 k-points): 9 s on 4 vCPUs (AMD EPYC)."]}}